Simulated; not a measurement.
{"formula": "TiCl2F", "space_group": "Immm", "property": "effective masses", "method": {"name": "r²SCAN+U+rVV10 without spin–orbit coupling or phonons, as the bare bands' conductivity masses, averaged over each edge's carriers at 300 K", "program": "The DFT code and BoltzTraP2 26.3.1"}, "notes": ["The layers lie in the ab plane.", "A carrier's mass is the harmonic mean over directions.", "The distance to the next band is the least at one k-point, among the states within 0.1 eV of the edge.", "The moments are held in their order, which a real crystal may have lost at 300 K. Another order, even of nearly the same energy, can halve or double a heavy mass.", "Values are capped at 50 mₑ. A heavier mass is only rough, and the interpolation's noise can make it far too light.", "These masses can depend strongly on the U, and with the same U two codes differed by a quarter in one of our tests. Real carriers in such a crystal may hop as small polarons, which are left out.", "The remaining notes are on the crystal's structure and ground state.", "In our tests on five chlorides and bromides, the gap in r²SCAN with a U was up to 1.5 eV too narrow. We have tested no fluoride, whose gap may be several eV too narrow.", "r²SCAN+U+rVV10 can choose the wrong magnetic order, or give one to a crystal that really has none.", "A U can give moments to a compound with one d electron that really has none, as it does the metal SrVO₃, and VO₂, whose ions really pair."], "caution": "Some of these results are doubtful; see the notes after them.", "structure": {"cell": {"a": 3.526, "b": 3.894, "c": 11.808}, "sites": [["Ti", "2a", 0, 0, 0], ["Cl", "4j", 0.5, 0, 0.1425], ["F", "2d", 0.5, 0, 0.5]], "relaxed_in": "r²SCAN+U+rVV10 (U = 1.4 eV on Ti)", "starting_structure": "a calculated one, made by putting other elements into a structure from the Materials Project or the Crystallography Open Database and relaxing it with the learned potential PET-OMat"}, "values": {"electron_mass_mₑ": 2.2, "electron_masses_by_direction_mₑ": {"along b": 1.3, "along a": 1.8, "along c": "over 50"}, "electron_mass_within_layers_mₑ": 1.5, "electron_density_of_states_mass_mₑ": 4.8, "effective_density_of_conduction_states_at_300_K_per_cm3": 2.6e+20, "distance_to_the_next_conduction_band_of_its_spin_eV": 0.17, "hole_mass_mₑ": 3.5, "hole_masses_by_direction_mₑ": {"along a": 1.3, "along c": 9.8, "along b": "over 50"}, "hole_mass_within_layers_mₑ": 2.6, "hole_density_of_states_mass_mₑ": 8.2, "effective_density_of_valence_states_at_300_K_per_cm3": 5.9e+20, "distance_to_the_next_valence_band_of_its_spin_eV": 1.73}, "ground_state": {"method": "r²SCAN+U+rVV10", "program": "dft", "energy_above_hull_meV_per_atom": 0, "magnetic_order": "antiferromagnetic"}, "notes_on_the_results": {"notes": ["Electrons: 1.26 mₑ along b, 1.83 along a and 290 along c, with a harmonic mean of 2.23. Within the layers the mass runs from 1.26 mₑ along b to 1.83 along a, with a harmonic mean of 1.49. Their density-of-states mass, with all bands and valleys, is 4.75 mₑ. At the edge's own wavevector, the next band of its spin lies 0.33 eV higher. Among the states within 0.1 eV of the edge, that vertical distance falls to about 0.17 eV.", "Holes: 1.33 mₑ along a, 9.85 along c and 87 along b, with a harmonic mean of 3.47. Within the layers the mass runs from 1.33 mₑ along a to 87 along b, with a harmonic mean of 2.62, or 2.59 with the heavier counted as 50. Their density-of-states mass, with all bands and valleys, is 8.20 mₑ. At the edge's own wavevector, the next band of its spin lies 2.07 eV lower. Among the states within 0.1 eV of the edge, that vertical distance falls to about 1.73 eV.", "The magnetic cell is twice as large as the crystal's primitive cell. That folds the bands, so the next band can be the same one, brought from another wavevector."], "on_the_method": {"known_error": "We have no test on magnets or on bands as narrow as its holes', whose masses depend strongly on the functional and the U, and whose real carriers often hop as small polarons."}}, "run_times": {"this_property": ["r²SCAN+U+rVV10 single point with band energies, 5 runs (8 atoms, 256 k-points, spin-polarised): from 23 s (bands at 109 k-points) to 55 s (bands at 320 k-points) on 16 vCPUs (Intel Xeon), summing to 3.3 min.", "BoltzTraP2, band interpolation and Boltzmann transport (8 atoms, 6 bands, 594 irreducible k-points): 8 s on 4 vCPUs (AMD EPYC).", "Together these used 53 vCPU-minutes."]}}